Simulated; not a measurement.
{"formula": "BaMgIrO6", "space_group": "P312", "property": "altermagnetism and spin splitting", "method": {"name": "r²SCAN", "program": "dft", "known_error": "Its classing of a given order agreed with a second analysis for all 137 antiferromagnets in our tests, so it is as sure as the calculated order and structure."}, "notes": ["These values belong to the calculated collinear order, which may well not be the real one, and another order would have others.", "The values leave out spin–orbit coupling.", "The remaining notes are on the crystal's structure and ground state.", "With spin–orbit coupling a gap in r²SCAN is usually too narrow, so it needn't be nearer the real one than the gap without.", "The magnetic orders were compared without spin–orbit coupling, which is strong on Ir, and can change which is lowest.", "r²SCAN can choose the wrong magnetic order, or give one to a crystal that really has none."], "caution": "The crystal's structure or ground state is in some doubt; see the notes after the results.", "structure": {"cell": {"a": 5.275, "c": 5.582}, "sites": [["Ba", "1a", 0, 0, 0], ["Mg", "1d", "1/3", "2/3", 0.5], ["Ir", "1f", "2/3", "1/3", 0.5], ["O", "6l", 0.4047, 0.0252, 0.6942]], "relaxed_in": "r²SCAN", "starting_structure": "a calculated one from the Alexandria database"}, "values": {"is_altermagnet": false, "largest_spin_moment_within_a_sphere_μB": 0.32}, "ground_state": {"method": "r²SCAN", "program": "dft", "energy_above_hull_meV_per_atom": 162, "magnetic_order": "antiferromagnetic"}, "notes_on_the_results": {"notes": ["In the calculated order, spins are opposed in 2/3 of the Ir–Ir pairs at 5.27 Å and in all at 5.58 Å. The real crystal's pattern can be another.", "It isn't an altermagnet, since a translation takes one spin's atoms to the other's, which makes the two spins' bands the same at every k-point. None of the orders that were searched is one.", "The remaining notes are on the crystal's structure and ground state.", "Without a U, the gap in r²SCAN of a compound with moments on an open d shell can be several times too narrow."]}}